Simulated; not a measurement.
{"formula": "Na2ScInBr6", "space_group": "R3", "property": "band gap", "method": {"name": "HSE06, without phonons or spin–orbit coupling, but for the values that name the coupling", "program": "dft", "known_error": "In our tests on 31 oxides and halides of Zn, Cd, Ga, In, Ge, Sn or Sb, HSE06's gap was nearly always narrower than the measured one, by 0.55 eV on average."}, "notes": ["Coordinates of k are in the reciprocal axes of the conventional cell."], "structure": {"cell": {"a": 7.281, "c": 20.045}, "sites": [["Na", "3a", 0, 0, 0], ["Na", "3a", 0, 0, 0.4803], ["Sc", "3a", 0, 0, 0.6706], ["In", "3a", 0, 0, 0.1894], ["Br", "9b", -0.0005, 0.3041, 0.7426], ["Br", "9b", 0.0395, 0.7326, 0.5879]], "relaxed_in": "r²SCAN+rVV10", "starting_structure": "a calculated one from the Alexandria database"}, "values": {"band_gap_eV": 3.24, "gap_type": "indirect", "valence_top_at": "zone-boundary point k = (0, 0, 1.5)", "conduction_bottom_at": "zone-boundary point k = (0.5, 0, 0.5)", "least_direct_gap_eV": 3.35, "least_direct_gap_at": "zone-boundary point k = (0.5, 0, 0.5)", "band_gap_with_spin_orbit_eV": 3.22}, "ground_state": {"method": "r²SCAN+rVV10", "program": "dft", "energy_above_hull_meV_per_atom": 38, "band_gap_eV": 2.45, "magnetic_order": "none"}, "notes_on_the_results": {"notes": ["The gap with spin–orbit coupling is HSE06's, less the 0.02 eV that the coupling takes from the gap in r²SCAN on this structure."]}, "run_times": {"this_property": ["HSE06 single point with band energies (10 atoms, 50 k-points, bands at 2 k-points): 50 s on 16 vCPUs (Intel Xeon).", "r²SCAN single point, 2 runs (10 atoms): 11 s (50 k-points) and 18 s (5×5×5 k-mesh) on 4 vCPUs (Intel Xeon).", "r²SCAN single point with band energies, 3 runs (10 atoms, 50 k-points): from 9 s (bands at 7 k-points) to 24 s (bands at 38 k-points) on 4 vCPUs (Intel Xeon), summing to 45 s.", "r²SCAN+SOC single point with band energies (10 atoms, 50 k-points, with a search for the band edges over many further k-points): 30 s on 16 vCPUs (Intel Xeon).", "Together these used 26 vCPU-minutes.", "Of these, the runs added for a study of the band edges with spin–orbit coupling (methods run: r²SCAN, r²SCAN+SOC) used 13 vCPU-minutes.", "A calculation may also rest on runs that weren't added for it."]}}